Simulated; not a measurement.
{"formula": "Sc2RhAs2", "space_group": "P6_3/mmc", "property": "plasma frequency and Fermi velocity", "method": {"name": "r²SCAN", "program": "The DFT code and BoltzTraP2 26.3.1", "known_error": "In our tests on 28 metals, its plasma frequencies missed the measured ones by 13% in the median and were mostly too high, most of all in the magnets Fe and FeSn, at 1.7 and 2.6 times the measured."}, "notes": ["BoltzTraP2 interpolated the bands from 4092 irreducible k-points. The sums over the Fermi surface are at 300 K, without spin–orbit coupling. The plasma frequency is Drude's, unscreened. All electrons are taken to have one mean free path λ, which isn't calculated. Correlations that make electrons heavier are left out."], "values": {"plasma_frequency_eV": 3.82, "rms_fermi_velocity_1e5_m_per_s": 6.49, "resistivity_times_mean_free_path_1e-16_ohm_m2": 22.4, "lowest_plasma_frequency_eV": 2.33, "highest_plasma_frequency_eV": 5.74, "resistivity_times_mean_free_path_along_best_axis_1e-16_ohm_m2": 10.5, "resistivity_times_mean_free_path_along_worst_axis_1e-16_ohm_m2": 51.4}, "structure": {"cell": {"a": 4.214, "c": 11.844}, "sites": [["Sc", "4f", "1/3", "2/3", 0.6148], ["Rh", "2b", 0, 0, 0.25], ["As", "2a", 0, 0, 0], ["As", "2c", "1/3", "2/3", 0.25]], "relaxed_in": "r²SCAN", "starting_structure": "a calculated one from the Alexandria database"}, "ground_state": {"method": "r²SCAN", "program": "dft", "energy_above_hull_meV_per_atom": 105, "magnetic_order": "none"}, "notes_on_the_results": {"notes": ["The plasma frequency is 2.33 eV in the ab plane and 5.74 along c, with a root mean square of 3.82. On their own k-mesh, these sums have 0.24 states per eV and atom at the Fermi level.", "The resistivity times λ is 51.4 × 10⁻¹⁶ Ω m² in the ab plane and 10.5 along c, with a harmonic mean of 22.4."]}, "run_times": {"this_property": ["r²SCAN single point with band energies (10 atoms, 400 k-points, bands at 48 k-points): 15 s on 4 vCPUs (AMD EPYC).", "r²SCAN single point with band energies, 12 runs (10 atoms, 400 k-points): from 8 s (bands at 120 k-points) to 29 s (bands at 1,364 k-points) on 16 vCPUs, summing to 3.9 min.", "BoltzTraP2, band interpolation and Boltzmann transport, 5 runs (10 atoms, 7 bands): from 4 s (48 irreducible k-points) to 24 s (1,584 irreducible k-points) on 4 vCPUs (AMD EPYC), summing to 46 s.", "BoltzTraP2, band interpolation and Boltzmann transport (10 atoms, 7 bands, 4,092 irreducible k-points): 1.7 min on 32 vCPUs (Intel Xeon).", "Together these used 2.0 vCPU-hours."]}}